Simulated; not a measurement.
{"formula": "CoGa2O4", "space_group": "Imma", "property": "Bader charges", "method": {"name": "r²SCAN+U (U = 2.3 eV on Co), with Bader's analysis of the density", "program": "our DFT code", "known_error": "In our tests on over 100 crystals, our DFT code's and VASP's mean charges of an element differed by 0.01 e in the median, and by about 0.3 e at most, in perchlorates, where our DFT code's match a calculation with all the electrons."}, "notes": ["Sites are numbered by element in the order of the structure's list, and are given only where an element's atoms differ by 0.05 e or more.", "A Bader charge is not an oxidation state: in a salt it's usually smaller, and in an alloy it also counts how the atoms share the space.", "Our own script averages the atoms' charges, and gives any maximum of the density on a bond between two like atoms of a non-metal or metalloid to those atoms.", "The remaining notes are on the crystal's structure and ground state.", "In our tests on oxides, the gap in r²SCAN with a U missed measured ones by 0.5 eV on average, and was about as often too wide as too narrow.", "r²SCAN+U can choose the wrong magnetic order, or give one to a crystal that really has none."], "structure": {"cell": {"a": 5.794, "b": 5.936, "c": 8.355}, "sites": [["Co", "4c", 0.25, 0.25, 0.25], ["Ga", "4a", 0, 0, 0], ["Ga", "4e", 0, 0.25, 0.6345], ["O", "8h", 0, 0.0043, 0.235], ["O", "8i", 0.2349, 0.25, 0.9978]], "relaxed_in": "r²SCAN+U (U = 2.3 eV on Co)", "starting_structure": "a calculated one from the Alexandria database"}, "values": {"mean_charges_e": {"Co": 1.39, "Ga": 1.97, "O": -1.33}, "charges_of_unlike_sites_e": {"Ga1": 2.0, "Ga2": 1.93}, "mean_basin_volumes_Å3": {"Co": 8.5, "Ga": 7.9, "O": 11.9}}, "ground_state": {"method": "r²SCAN+U", "program": "our DFT code", "energy_above_hull_meV_per_atom": 22, "magnetic_order": "antiferromagnetic"}, "notes_on_the_results": {"notes": ["The remaining notes are on the crystal's structure and ground state.", "The crystal lies 22 meV per atom above another structure of this formula, one from the Materials Project in space group Fd-3m."]}, "run_times": {"this_property": ["Our DFT code, r²SCAN+U single point with Bader charges (28 atoms, 150 k-points, spin-polarised): 38 s on 16 vCPUs (AMD EPYC)."]}}